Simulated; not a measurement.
{"material": "K(110) on ScB₂(10−11) (aluminium diboride structure)", "family": "metal films on borides", "design": {"metal": "K(110)", "substrate": "ScB2(10-11)"}, "interface": "K(110) on ScB₂(10−11) (aluminium diboride structure)", "metal_structure": "bcc", "model": "A clean film on a clean face, at 0 K. It is strained to a common cell with at least six of its atoms to a layer, and never to a smaller one or a multiple of that, even where the two lattices match, so it usually meets the face at many different sites. The work of adhesion is the work to part them, or twice the metal's surface energy if that is less. The contact angle follows from it by the Young–Dupré equation.", "method": "r²SCAN+rVV10 with PAW at 450 eV, in the DFT code. The learned potential PET-MAD searched for the face's reconstruction and the film's placing, and DFT relaxed the lowest that it found, with the ceramic's lower half held and the film's outer layers rigid. There is no dipole correction. Each material's crystal and surface energy, and an insulator's band edges, were calculated once beforehand, and aren't among this design's timed runs.", "check_against_measurements": {"summary": "The work of adhesion was compared with published wetting, mostly read at second hand (Samsonov 1973, Passerone 2006 and 2007, and others). Nearly all is of liquid drops, whose works were divided by 0.78, the median ratio of the liquids' measured tensions to the calculated surface energies. On 18 pairs, changes were 1.21 J/m² off, against 1.36 for predicting none. All 18 were calculated to wet fully, though 13 were measured at over 90°, perhaps on oxidised faces. Each value is then twice the metal's surface energy, whatever the substrate. With one disputed pair, Cu on TiB₂, the method is no better than predicting no change. The height is unchecked. Those pairs are all on TiB₂, ZrB₂ and HfB₂, so the other borides are unchecked, as are films of Sb, Bi and compounds.", "properties": {"work of adhesion": {"bar": "missed, with an error in a change of 1.21 J/m² where at most 0.45 was allowed, and 55% of signs right where 80% were needed", "least_change_taken_as_resolved": "1.3 J/m²"}}}, "known_limit": "The work to part is the strained film's, while the metal's surface energy is the unstrained one. The contact angle, the cap on the work of adhesion and any interface energy therefore mix the two, and may be biased where the strain changes the film's area by over 5%, as it does in this cell. The size of that bias wasn't calculated.", "caution": "Some of these results are doubtful; see the notes after them.", "work_of_adhesion_J_per_m2": 0.26, "work_to_part_J_per_m2": 0.88, "work_to_part_before_sides_relax_J_per_m2": 0.93, "work_to_part_by_PET_MAD_J_per_m2": 0.82, "given_back_as_sides_relax_J_per_m2": {"film": 0.02, "ceramic": 0.03}, "contact_angle_degrees": 0, "metal_surface_energy_J_per_m2": 0.13, "ceramic_surface_energy_mean_of_both_faces_J_per_m2": 2.68, "first_layer_above_highest_ceramic_atom_angstrom": 2.76, "first_layer_to_nearest_ceramic_atom": {"K–B": {"least_angstrom": 2.94, "mean_angstrom": 3.01, "film_atoms": 6, "film_atoms_near_the_least": 6, "near_means_within_angstrom": 0.35}, "K–Sc": {"least_angstrom": 3.67, "mean_angstrom": 3.74, "film_atoms": 6, "film_atoms_near_the_least": 6, "near_means_within_angstrom": 0.35}}, "in_the_top_angstrom_of_a_cell_of_the_bare_face": "2 B and 1 Sc", "area_angstrom2": 125.6, "film_principal_strains": [0.0271, 0.0257], "angle_as_laid_between_film_shortest_in_plane_bond_and_face_shortest_repeat_degrees": 39.0, "k_mesh": [5, 1, 1], "crystals": ["ScB₂ is indexed in P6/mmm, with a = 3.139 Å, c = 3.518 Å, as DFT relaxed it. It started from the Crystallography Open Database's entry 1510831, which PET-MAD relaxed first."], "structure_relaxed_by_PET_MAD": {"cell_angstrom": [[-3.67, -2.96, 0.0], [16.746, -20.722, 0.0], [0.0, 0.0, 31.919]], "elements": ["B", "B", "B", "B", "B", "B", "B", "B", "B", "Sc", "Sc", "Sc", "Sc", "Sc", "Sc", "Sc", "Sc", "Sc", "B", "B", "B", "B", "B", "B", "B", "B", "B", "B", "B", "B", "B", "B", "B", "B", "B", "B", "Sc", "Sc", "Sc", "Sc", "Sc", "Sc", "Sc", "Sc", "Sc", "B", "B", "B", "B", "B", "B", "B", "B", "B", "B", "B", "B", "B", "B", "B", "B", "B", "B", "Sc", "Sc", "Sc", "Sc", "Sc", "Sc", "Sc", "Sc", "Sc", "B", "B", "B", "B", "B", "B", "B", "B", "B", "B", "B", "B", "B", "B", "B", "B", "B", "B", "Sc", "Sc", "Sc", "Sc", "Sc", "Sc", "Sc", "Sc", "Sc", "B", "B", "B", "B", "B", "B", "B", "B", "B", "K", "K", "K", "K", "K", "K", "K", "K", "K", "K", "K", "K", "K", "K", "K", "K", "K", "K", "K", "K", "K", "K", "K", "K"], "positions_angstrom": [[11.71, -17.505, 5.5], [10.664, -14.545, 5.5], [5.95, -14.545, 5.5], [4.904, -11.584, 5.5], [3.859, -8.624, 5.5], [2.814, -5.664, 5.5], [1.769, -2.703, 5.5], [-2.946, -2.703, 5.5], [12.755, -20.465, 5.5], [10.45, -19.615, 5.573], [9.405, -16.654, 5.573], [8.359, -13.694, 5.573], [7.314, -10.734, 5.573], [6.269, -7.773, 5.573], [1.554, -7.773, 5.573], [0.509, -4.813, 5.573], [-0.536, -1.853, 5.573], [15.165, -19.615, 5.573], [11.732, -15.833, 5.987], [7.017, -15.833, 5.987], [5.972, -12.872, 5.987], [4.926, -9.912, 5.987], [3.881, -6.952, 5.987], [2.836, -3.991, 5.987], [-1.879, -3.991, 5.987], [13.822, -21.753, 5.987], [12.777, -18.793, 5.987], [9.178, -18.399, 7.416], [8.132, -15.439, 7.416], [7.087, -12.479, 7.416], [6.042, -9.518, 7.416], [4.997, -6.558, 7.416], [0.282, -6.558, 7.416], [-0.763, -3.598, 7.416], [14.938, -21.36, 7.416], [13.893, -18.399, 7.416], [11.501, -17.58, 7.844], [10.456, -14.62, 7.844], [9.41, -11.659, 7.844], [4.695, -11.659, 7.844], [3.65, -8.699, 7.844], [2.605, -5.739, 7.844], [1.56, -2.778, 7.844], [-3.155, -2.778, 7.844], [12.546, -20.54, 7.844], [10.185, -19.71, 8.146], [9.14, -16.749, 8.146], [8.094, -13.789, 8.146], [7.049, -10.828, 8.146], [6.004, -7.868, 8.146], [1.289, -7.868, 8.146], [0.244, -4.908, 8.146], [-0.801, -1.948, 8.146], [14.9, -19.71, 8.146], [11.208, -19.346, 9.618], [10.165, -16.387, 9.621], [9.119, -13.428, 9.619], [8.072, -10.467, 9.618], [3.359, -10.467, 9.621], [2.314, -7.508, 9.622], [1.267, -4.546, 9.618], [0.224, -1.586, 9.621], [12.254, -22.309, 9.621], [12.518, -15.555, 9.933], [7.806, -15.555, 9.913], [6.758, -12.593, 9.918], [5.712, -9.634, 9.936], [4.67, -6.675, 9.917], [-0.047, -6.673, 9.917], [-1.094, -3.713, 9.937], [14.611, -21.476, 9.916], [13.564, -18.513, 9.918], [11.187, -17.69, 10.336], [10.142, -14.733, 10.338], [9.093, -11.774, 10.333], [4.382, -11.77, 10.337], [3.336, -8.812, 10.339], [2.289, -5.854, 10.335], [1.246, -2.888, 10.336], [-3.468, -2.89, 10.338], [12.229, -20.654, 10.335], [12.254, -17.315, 11.828], [11.217, -14.351, 11.828], [6.504, -14.352, 11.803], [5.449, -11.397, 11.829], [4.409, -8.432, 11.833], [3.368, -5.471, 11.803], [-1.356, -5.474, 11.828], [-2.4, -2.511, 11.834], [13.309, -20.271, 11.806], [10.926, -19.45, 12.122], [9.885, -16.481, 12.136], [8.832, -13.521, 12.137], [7.79, -10.572, 12.119], [3.079, -10.563, 12.136], [2.024, -7.602, 12.144], [0.985, -4.648, 12.118], [-0.059, -1.681, 12.138], [15.63, -19.44, 12.136], [12.277, -15.641, 12.357], [7.562, -15.638, 12.293], [6.508, -12.691, 12.316], [5.469, -9.725, 12.366], [4.423, -6.759, 12.302], [-0.298, -6.769, 12.312], [-1.339, -3.803, 12.37], [14.367, -21.556, 12.304], [13.311, -18.609, 12.317], [15.668, -26.443, 14.989], [14.237, -22.523, 15.036], [8.801, -20.466, 15.025], [7.562, -16.027, 15.134], [5.656, -11.677, 15.005], [17.519, -31.12, 15.134], [17.486, -28.018, 18.941], [13.094, -25.875, 18.909], [12.434, -20.644, 18.901], [8.999, -17.737, 19.045], [4.709, -15.47, 18.818], [4.11, -10.266, 19.006], [16.68, -25.602, 22.671], [12.666, -23.135, 22.671], [8.652, -20.668, 22.671], [8.307, -15.241, 22.671], [4.293, -12.774, 22.671], [17.025, -31.029, 22.671], [16.852, -28.316, 26.419], [12.838, -25.848, 26.419], [12.494, -20.421, 26.419], [8.479, -17.954, 26.419], [4.465, -15.487, 26.419], [4.12, -10.06, 26.419]]}, "structure_relaxed_by_DFT": {"cell_angstrom": [[-3.67, -2.96, 0.0], [16.746, -20.722, 0.0], [0.0, 0.0, 31.919]], "elements": ["B", "B", "B", "B", "B", "B", "B", "B", "B", "Sc", "Sc", "Sc", "Sc", "Sc", "Sc", "Sc", "Sc", "Sc", "B", "B", "B", "B", "B", "B", "B", "B", "B", "B", "B", "B", "B", "B", "B", "B", "B", "B", "Sc", "Sc", "Sc", "Sc", "Sc", "Sc", "Sc", "Sc", "Sc", "B", "B", "B", "B", "B", "B", "B", "B", "B", "B", "B", "B", "B", "B", "B", "B", "B", "B", "Sc", "Sc", "Sc", "Sc", "Sc", "Sc", "Sc", "Sc", "Sc", "B", "B", "B", "B", "B", "B", "B", "B", "B", "B", "B", "B", "B", "B", "B", "B", "B", "B", "Sc", "Sc", "Sc", "Sc", "Sc", "Sc", "Sc", "Sc", "Sc", "B", "B", "B", "B", "B", "B", "B", "B", "B", "K", "K", "K", "K", "K", "K", "K", "K", "K", "K", "K", "K", "K", "K", "K", "K", "K", "K", "K", "K", "K", "K", "K", "K"], "positions_angstrom": [[11.71, -17.505, 5.5], [10.664, -14.545, 5.5], [5.95, -14.545, 5.5], [4.904, -11.584, 5.5], [3.859, -8.624, 5.5], [2.814, -5.664, 5.5], [1.769, -2.703, 5.5], [-2.946, -2.703, 5.5], [12.755, -20.465, 5.5], [10.45, -19.615, 5.573], [9.405, -16.654, 5.573], [8.359, -13.694, 5.573], [7.314, -10.734, 5.573], [6.269, -7.773, 5.573], [1.554, -7.773, 5.573], [0.509, -4.813, 5.573], [-0.536, -1.853, 5.573], [15.165, -19.615, 5.573], [11.732, -15.833, 5.987], [7.017, -15.833, 5.987], [5.972, -12.872, 5.987], [4.926, -9.912, 5.987], [3.881, -6.952, 5.987], [2.836, -3.991, 5.987], [-1.879, -3.991, 5.987], [13.822, -21.753, 5.987], [12.777, -18.793, 5.987], [9.178, -18.399, 7.416], [8.132, -15.439, 7.416], [7.087, -12.479, 7.416], [6.042, -9.518, 7.416], [4.997, -6.558, 7.416], [0.282, -6.558, 7.416], [-0.763, -3.598, 7.416], [14.938, -21.36, 7.416], [13.893, -18.399, 7.416], [11.501, -17.58, 7.844], [10.456, -14.62, 7.844], [9.41, -11.659, 7.844], [4.695, -11.659, 7.844], [3.65, -8.699, 7.844], [2.605, -5.739, 7.844], [1.56, -2.778, 7.844], [-3.155, -2.778, 7.844], [12.546, -20.54, 7.844], [10.185, -19.71, 8.146], [9.14, -16.749, 8.146], [8.094, -13.789, 8.146], [7.049, -10.828, 8.146], [6.004, -7.868, 8.146], [1.289, -7.868, 8.146], [0.244, -4.908, 8.146], [-0.801, -1.948, 8.146], [14.9, -19.71, 8.146], [11.22, -19.342, 9.604], [10.175, -16.382, 9.607], [9.131, -13.423, 9.604], [8.084, -10.461, 9.604], [3.37, -10.462, 9.608], [2.325, -7.502, 9.606], [1.279, -4.54, 9.604], [0.234, -1.58, 9.608], [12.266, -22.304, 9.606], [12.534, -15.55, 9.911], [7.82, -15.55, 9.888], [6.774, -12.589, 9.894], [5.728, -9.628, 9.913], [4.685, -6.669, 9.892], [-0.031, -6.668, 9.892], [-1.077, -3.708, 9.914], [14.625, -21.47, 9.892], [13.579, -18.508, 9.894], [11.19, -17.685, 10.33], [10.148, -14.726, 10.329], [9.103, -11.769, 10.325], [4.386, -11.765, 10.33], [3.343, -8.805, 10.331], [2.298, -5.849, 10.325], [1.25, -2.884, 10.33], [-3.464, -2.884, 10.331], [12.239, -20.649, 10.325], [12.293, -17.298, 11.762], [11.248, -14.335, 11.76], [6.538, -14.337, 11.739], [5.489, -11.379, 11.763], [4.442, -8.415, 11.764], [3.401, -5.456, 11.74], [-1.316, -5.458, 11.761], [-2.365, -2.494, 11.765], [13.34, -20.256, 11.74], [10.954, -19.438, 12.126], [9.903, -16.475, 12.145], [8.85, -13.515, 12.142], [7.819, -10.559, 12.126], [3.099, -10.556, 12.145], [2.041, -7.595, 12.149], [1.014, -4.637, 12.124], [-0.037, -1.675, 12.144], [15.648, -19.435, 12.146], [12.31, -15.626, 12.31], [7.604, -15.619, 12.251], [6.553, -12.672, 12.271], [5.502, -9.708, 12.315], [4.464, -6.739, 12.26], [-0.252, -6.75, 12.268], [-1.305, -3.787, 12.316], [14.403, -21.54, 12.262], [13.356, -18.589, 12.272], [15.773, -26.427, 15.021], [14.31, -22.493, 15.066], [8.901, -20.441, 15.042], [7.514, -16.135, 15.14], [5.794, -11.619, 15.024], [17.493, -31.193, 15.136], [17.445, -28.016, 18.883], [13.106, -25.863, 18.925], [12.468, -20.654, 18.867], [8.974, -17.738, 19.001], [4.703, -15.471, 18.843], [4.094, -10.288, 18.995], [16.687, -25.603, 22.691], [12.673, -23.136, 22.691], [8.659, -20.669, 22.691], [8.314, -15.242, 22.691], [4.3, -12.774, 22.691], [17.032, -31.03, 22.691], [16.86, -28.316, 26.44], [12.845, -25.849, 26.44], [12.501, -20.422, 26.44], [8.486, -17.955, 26.44], [4.472, -15.488, 26.44], [4.128, -10.061, 26.44]]}, "work_of_adhesion_is_capped": "The calculated work to part is larger than the metal's own work of cohesion, so the work of adhesion is the latter. The work to part is the interface's, and a margin of under about 0.1 J/m² doesn't settle which would break first.", "notes_on_the_results": {"warnings": ["The first layer's atoms have moved sideways against one another by 1.2 Å in rms, so that layer has turned or rearranged under the rest of the film, and the results are for that structure. In PET-MAD this placing takes 0.82 J/m² to part, against a median of 0.82 for all 16."]}, "run_times": ["search of a film's placings with PET-MAD (132 atoms): 57 s on 16 vCPUs (AMD EPYC).", "r²SCAN+rVV10 relaxation of a slab, 5 runs (24 to 132 atoms): 44 to 248 s each on 16 vCPUs (Intel Xeon)."]}